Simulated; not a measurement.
{"property": "XPS core-level shifts at a defect", "host": "β-Ga₂O₃", "formula": "Ga2O3", "space_group": "C2/m", "defect": "a vacancy of O", "symbol": "v_O(+2)", "charge": 2, "series": ["Core-level shifts of the host's atoms around native defects in β-Ga₂O₃"], "method": "Every value is calculated by DFT, and not measured, in the plane-wave PAW program VASP 6.6.1. The cell has 170 sites, on a lattice from r²SCAN in our DFT code, with one mean-value k-point, a cutoff of 410 eV, a finer grid for the density than usual and the PAW files Ga_d_GW and O. The start is the lowest state of this charge in an earlier search of many sites, shapes and spins, in r²SCAN and HSE06. Its relaxation is in the meta-GGA r²SCAN, as a closed shell. That state's bonds, charges and core levels are used to choose at most three atoms, within 5.5 Å of the defect. On that structure, r²SCAN, the screened hybrid HSE06 and the GGA PBEsol give each one's binding energy as the difference of two total energies (ΔSCF), without and with a whole core hole. Its electron leaves the cell, the valence electrons relax, and the atoms and the other core electrons are held. The hole has no spin, and there is no spin–orbit coupling. Such an energy holds a constant of the PAW file, so only its shift is given, from a reference in the same supercell. Our own code aligns each cell with the perfect one by its far atoms' core levels, and takes out the potential of a charged defect's images, as Kumagai and Oba's point charges (Phys. Rev. B 89, 195205) in the crystal's calculated static permittivity. Bader charges are from critic2, with the smooth valence density summed in the whole density's basins, so they can differ from all-electron ones. The warm-ups start from neutral atoms' density, which in a charged cell draws a harmless warning from VASP's mixer (BRMIX).", "definitions": "A positive shift is to a higher binding energy. It's that between two peaks of one sample, with one Fermi level, in the limit of few defects. A defect that moves the Fermi level also moves all the peaks together, which isn't counted. A charged defect's own potential is counted, with no screening by free carriers or by a nearby defect of the other sign. The initial-state part is from the Kohn–Sham core level in the ground state, and the screening part is the rest, which is negative where the electrons screen the hole better than at the reference. The final state is the one that an SCF with a closed shell reached, and there are no satellites, widths or intensities. Few atoms lie beside a dilute defect, so a shift doesn't show that its peak could be seen. A small v is a vacancy.", "lab_check": "This method missed its lab check, whose mark was a mean miss of 25%. On 36 shifts of a host's atom with one or two known bonds changed, r²SCAN's mean miss was 0.63 eV, or 56% of the measured shifts' mean size (59% in HSE06 and 52% in PBEsol). Of the 34 that were measured at 0.3 eV or more, it gave 33 the right sign and 1 almost no shift, but it gave the smaller shift of Si–H in silicon the wrong sign. All are lines of O, C, Si, Ge or As, so no metal's line was checked, and none was measured at a lone defect in a bulk crystal. They are of the same bond at a surface, at an interface or in a film, where its strain, screening and charge differ. Our shift was too large in 13 of the 14 where our defect was charged (mostly O–H), and too small in 15 of the 22 where it was neutral. On 6 shifts between two forms of a guest, mostly in heavily doped or implanted samples, r²SCAN's mean miss was 2.55 eV (89%), with every sign right. Most of that miss is from two shifts in SiO₂ between forms of opposite charge, which it made about 2.5 times too large.", "known_error": "In our tests in r²SCAN, a cell about twice as large moved 35 shifts at 16 charged defects by a mean 0.02 eV (1.5% of their mean size) and at most 0.08, and 12 shifts at 6 neutral ones by a mean 0.04 eV (6%) and at most 0.15, at a deep defect in silicon. A cutoff of 600 eV with harder PAW files for the light elements moved 20 shifts by a mean 0.01 eV (0.7%). Like atoms' core levels in the perfect cells differ by up to 0.04 eV, and mostly by under 0.01, so a shift of under 0.1 eV means little. Searching 61 defects again, with three times the random moves, found a lower state at 7 of their 183 stable charges (4%).", "lines": [{"line": "Ga 2p", "atom": "Ga6", "which": "the Ga whose bonds the defect changes most, or one of several such, which is on or near a site of its own, 2.2 Å from the nearest part of the defect", "neighbours_in_r²SCAN": "5 O at 1.85 to 2.04 Å", "Bader_charge_in_r²SCAN_e": 1.95, "against": "the line of Ga on the same kind of site in the perfect crystal", "shift_eV": {"r²SCAN": 1.0, "HSE06": 1.03, "PBEsol": 0.98}, "shift_from_the_mean_line_of_all_its_sites_eV": {"r²SCAN": 0.96, "HSE06": 0.99, "PBEsol": 0.92}, "agreement_between_methods": "The three methods agree on the sign. They span 0.05 eV, or 5% of their mean size.", "parts_in_r²SCAN_eV": {"initial_state": 1.04, "screening": -0.04}, "alignment_and_images_included_in_r²SCAN_eV": 0.5, "reference_sites_in_r²SCAN": [{"share": 0.5, "neighbours": "4 O at 1.84 to 1.87 Å", "Bader_charge_e": 1.91, "shift_from_the_mean_eV": 0.04}, {"is_this_atom's": true, "share": 0.5, "neighbours": "6 O at 1.94 to 2.08 Å", "Bader_charge_e": 2.0, "shift_from_the_mean_eV": -0.04}]}, {"line": "O 1s", "atom": "O5", "which": "the O whose bonds the defect changes most, or one of several such, which is on or near a site of its own, 2.1 Å from the nearest part of the defect", "neighbours_in_r²SCAN": "4 Ga at 1.89 to 2.06 Å", "Bader_charge_in_r²SCAN_e": -1.3, "against": "the line of O on the same kind of site in the perfect crystal", "shift_eV": {"r²SCAN": 1.15, "HSE06": 1.17, "PBEsol": 1.11}, "shift_from_the_mean_line_of_all_its_sites_eV": {"r²SCAN": 0.92, "HSE06": 0.94, "PBEsol": 0.89}, "agreement_between_methods": "The three methods agree on the sign. They span 0.06 eV, or 5% of their mean size.", "parts_in_r²SCAN_eV": {"initial_state": 1.31, "screening": -0.16}, "alignment_and_images_included_in_r²SCAN_eV": 0.5, "reference_sites_in_r²SCAN": [{"share": 0.33, "neighbours": "4 Ga at 1.87 to 2.08 Å", "Bader_charge_e": -1.31, "shift_from_the_mean_eV": 0.1}, {"share": 0.33, "neighbours": "3 Ga at 1.84 to 1.94 Å", "Bader_charge_e": -1.3, "shift_from_the_mean_eV": 0.12}, {"is_this_atom's": true, "share": 0.33, "neighbours": "3 Ga at 1.84 to 1.94 Å", "Bader_charge_e": -1.3, "shift_from_the_mean_eV": -0.22}]}], "structure_in_r²SCAN": {"shape": "One Ga lies between the sites, with 4 O at 1.80 to 2.06 Å. A 4-fold site of Ga is empty, 1.01 Å from the Ga. A 4-fold site of O is empty, 2.87 Å from the Ga. The two empty sites are 1.87 Å apart. The empty site of Ga is of kind 1 of 2, which has 4 O at 1.84 to 1.87 Å in the perfect crystal. The empty site of O is of kind 1 of 3, which has 4 Ga at 1.87 to 2.08 Å in the perfect crystal.", "largest_force_eV_per_Å": 0.03, "triplet_above_the_closed_shell_at_this_structure_and_k_point_eV": 3.43, "nearest_and_most_shifted_atoms": {"columns": "atom, x, y and z (Å from the defect's middle), Bader charge (e), and initial-state shift (eV; Ga 2p and O 1s) from its own site in the perfect crystal, or for one of the defect's own atoms from its reference", "rows": ["Ga1 -1.015 0.005 0.796 +1.88 +0.94", "O2 0.242 0.007 2.084 -1.27 +0.70", "O3 -1.144 1.546 -0.143 -1.29 +0.63", "O4 -1.144 -1.536 -0.145 -1.29 +0.64", "O5 -3.076 0.001 0.828 -1.30 +1.31", "Ga6 3.269 0.000 -0.314 +1.95 +1.04", "Ga7 1.371 1.670 -2.604 +1.95 +1.04", "Ga8 1.382 -1.673 -2.608 +1.95 +1.03", "O9 1.621 0.000 -3.530 -1.28 +1.07", "O10 3.154 1.427 -1.759 -1.29 +1.04", "O11 3.164 -1.428 -1.767 -1.29 +1.02", "O12 -1.956 1.505 2.838 -1.30 +0.71", "O13 -1.959 -1.502 2.838 -1.30 +0.70", "Ga14 -3.025 0.003 2.713 +1.90 +0.93", "O15 2.700 -1.474 0.760 -1.28 +0.82", "O16 2.696 1.475 0.765 -1.28 +0.81"]}, "primitive_cell_Å": ["0.0000 3.0398 0.0000", "-1.3888 0.0000 5.6410", "6.1283 -1.5199 0.0022"], "supercell_matrix": [[-2, -2, -1], [-4, 1, 0], [1, -1, -2]], "nearest_image_Å": 12.6}, "run_times": ["r²SCAN relaxation in VASP, with core levels and a triplet's single point (169 atoms): 1,220 s on 16 vCPUs (Intel Xeon).", "r²SCAN relaxation of the perfect cell in VASP, with core levels (170 atoms): 1,010 s on 16 vCPUs (AMD EPYC).", "r²SCAN single point in VASP, and its Bader charges in critic2, 2 runs (169 to 170 atoms): 614 to 1,039 s each on 16 vCPUs (AMD EPYC).", "r²SCAN single points without a core hole and with each, in VASP, from a semilocal warm-up, 3 runs (169 to 170 atoms): 896 to 2,180 s each on 16 vCPUs (AMD EPYC).", "HSE06 single point without a core hole, in VASP, from a semilocal warm-up, 2 runs (169 to 170 atoms): 2,408 to 2,983 s each on 16 vCPUs (AMD EPYC).", "HSE06 single point with a core hole, in VASP, from a semilocal warm-up, 7 runs (169 to 170 atoms): 2,048 to 3,829 s each on 16 vCPUs (AMD EPYC, Intel Xeon).", "PBEsol single points without a core hole and with each, in VASP, from a semilocal warm-up, 3 runs (169 to 170 atoms): 679 to 1,417 s each on 16 vCPUs (AMD EPYC).", "PBEsol single point without a core hole, in VASP, from a semilocal warm-up (170 atoms): 371 s on 16 vCPUs (AMD EPYC)."]}